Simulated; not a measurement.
{"what": "The least recoil energy that knocks TiO off a surface, as in sputtering and in the ion step of plasma atomic layer etching", "surface": "bare TiN(100), then modified (N replaced by O: 8 in the cell, or 11.2 per nm²)", "kick": "It's given to the group TiO, led by its Ti, with ligands that it shared with its neighbours, along the outward normal. All its atoms get the same velocity, whereas a real collision usually hits one. Of a recoil of the Ti alone, only 75% would be the motion of the group as a whole, so its threshold could be quite different.", "series": "Other records change the material, its ending, the modifier, its coverage, the kicked atoms or the angle.", "method": "Born–Oppenheimer molecular dynamics in plane-wave PAW DFT, with r²SCAN in VASP, a cutoff of 400 eV and no dipole correction. It has a shifted 2×2 mesh, Gaussian smearing of 0.2 eV, whose free energy it follows, and the PAW files N, O and Ti_pv.", "search": "The kicked atoms are given one common velocity, and the rest start still, at 0 K. Velocity Verlet moves them on VASP's forces, with no thermostat and a time step that keeps each move under about 0.1 Å. As bonds stretch, the electrons are solved again from spin-polarised starts, and a lower state is taken. A trial near the threshold then goes back to about where that state became the lower. The energy that it still gains is added to the outward motion of the kicked atoms and their ligands. A trial ends once the leading atom has turned back, or has come clear, with whatever it carries, by 2.5 Å more than the covalent radii's sum and at least 4 Å, or by 0.8 Å less once it's over the whole slab and pulled by under 0.2 eV/Å. One that does neither in 1.6 ps or 700 steps, or that nears the slab's next image, counts as not leaving. One that is clear counts as leaving if it has energy to spare. That is its kinetic energy along the normal, less the binding that remains and the numerical drift of the total energy, of which a hot molecule, or one with atoms that weren't kicked, is charged only its rise's share. The binding comes from the slab and the fragment calculated apart, each neutral and as it stands. Kicks are tried until one that takes it off and one that doesn't lie within 6%. That assumes that a stronger kick never does less, which can fail where the atom runs into others or can take them with it. Where that seemed likely, a weaker kick was tried too.", "limits": "This is one site and one direction, and counts only the first flight. What leaves is taken to be neutral, and the electrons stay in their lowest state that was found. Their total spin is free to change, which a real flight may be too quick for, and would then cost more. There are no vibrations, which would spread the threshold, and no spin–orbit coupling, which would lower it for a heavy open-shell atom. It isn't the ion energy at which sputtering begins, since an ion passes on only part of its energy, and that has to be turned outwards.", "check_against_measurements": "Three thresholds in r²SCAN were checked against electron-beam damage. A threshold's largest part is the energy to free an atom, which was checked by 24 elements' cohesive energies, without zero-point or spin–orbit terms. In r²SCAN those are a mean of 0.36 eV (6%) off, and the differences between elements 0.51 eV (25%), of which 94% have the right sign. The three thresholds meet the marks that were set beforehand, and those differences miss theirs, of 20%. Neither check has a surface of this sort, so it's unchecked.", "slab": "Ti₃₂N₂₄O₈, over 71 Å². The slab was cut from the bulk crystal, with 4 atomic layers. The lowest 2 are held at the bulk's places. The modified layer is the lowest, in r²SCAN+rVV10 in our DFT code, of those that learned potentials proposed after 17,335 trial structures. A plasma leaves a layer that is less ordered, and often thicker. Its lattice is r²SCAN+rVV10's, from our DFT code. Its free atoms were relaxed in r²SCAN in VASP, to a largest force of 0.04 eV/Å.", "threshold_in_r²SCAN": {"eV": 7.14, "between_eV": [6.946, 7.328], "found": "as the middle of those two kicks, to within 2.7%", "the_Ti_leaves_just_above_it_as": "Ti"}, "the_kicked_atoms": {"about": "In r²SCAN, before the kick. Bonds are judged by distance, up to 1.25 times the covalent radii's sum, but none is counted between a compound's cations, and only one for an H on a non-metal. Bader's charges scatter by about 0.1 e between like atoms.", "kicked_mass_Da": 63.9, "depth_of_the_Ti_under_the_highest_atom_Å": 0.88, "bonds_to_the_rest_Å": {"Ti–O": [2.07, 2.11, 2.11, 2.4], "O–Ti": [2.09, 2.13, 2.13]}, "bonds_within_the_group_Å": {"Ti–O": [2.06]}, "Bader_charges_e": {"the_kicked_Ti": 1.43, "the_whole_group": 0.09, "mean_of_the_atoms_that_hold_it": {"O": -1.42, "Ti": 1.47}}}, "frozen_removal_energy": {"about": "The energy to take the kicked atoms far away with every atom frozen, theirs and the slab's, as single points on the r²SCAN structure. The slab and the free atoms are each neutral, and each the lowest that a few starting spins led to. The other methods start from r²SCAN's electronic states, and only rVV10 has long-range dispersion. Nothing relaxes, so it's more than a desorption energy.", "eV": {"r²SCAN": 8.93, "r²SCAN+rVV10": 9.32, "PBEsol": 9.87, "RPBE": 7.62}, "the_methods": "agree that it costs energy", "spread_eV": 2.24, "spread_%_of_r²SCAN's": 25.1, "moments_in_r²SCAN_μB": {"free TiO": 2, "the slab that is left": 2.37}, "note": "The slab that is left has 0.0 μB in PBEsol and 1.3 μB in RPBE."}, "trials_in_r²SCAN": [{"kick_eV": 5.904, "outcome": "the Ti turned back", "after_fs": 246, "steps_calculated": 100, "highest_rise_of_the_group's_centre_Å": 2.72, "drift_of_the_total_energy_%_of_the_kick": -0.2}, {"kick_eV": 6.946, "outcome": "the Ti turned back", "after_fs": 237, "steps_calculated": 93, "highest_rise_of_the_group's_centre_Å": 3.19, "gained_by_changes_of_spin_state_eV": 0.05, "drift_of_the_total_energy_%_of_the_kick": 1.7}, {"kick_eV": 7.328, "outcome": "Ti leaves", "kicked_atoms_that_the_Ti_left_behind": ["O"], "after_fs": 193, "steps_calculated": 76, "highest_rise_of_the_group's_centre_Å": 4.41, "kinetic_energy_along_the_normal_eV": 0.24, "binding_that_remains_eV": 0.16, "spare_eV": 0.16, "gained_by_changes_of_spin_state_eV": 0.03, "drift_of_the_total_energy_%_of_the_kick": -1.2}, {"kick_eV": 7.731, "outcome": "Ti leaves", "kicked_atoms_that_the_Ti_left_behind": ["O"], "after_fs": 176, "steps_calculated": 71, "highest_rise_of_the_group's_centre_Å": 4.44, "kinetic_energy_along_the_normal_eV": 0.32, "binding_that_remains_eV": 0.15, "spare_eV": 0.24, "gained_by_changes_of_spin_state_eV": 0.06, "drift_of_the_total_energy_%_of_the_kick": -0.9}, {"kick_eV": 12.8, "outcome": "TiO leaves", "after_fs": 86, "steps_calculated": 52, "highest_rise_of_the_group's_centre_Å": 4.11, "kinetic_energy_along_the_normal_eV": 5.66, "binding_that_remains_eV": 0.3, "spare_eV": 5.26, "gained_by_changes_of_spin_state_eV": 0.07, "drift_of_the_total_energy_%_of_the_kick": 0.8}], "the_slowest_flight_that_left": {"about": "In r²SCAN, after the kick of 7.328 eV. The rise, the kinetic energy and the pull are along the normal, for the centre of mass of the kicked atoms with any ligands that hung on them, less any that have broken away. Their moment is that within the PAW spheres, which hold only part of it.", "columns": ["fs", "rise_Å", "kinetic_energy_eV", "the_cell's_potential_energy_eV", "pull_back_eV_per_Å", "moment_μB"], "rows": [[12.82, 0.58, 5.85, 1.41, 3.61, 0.88], [25.28, 1.06, 4.07, 2.68, 3.71, 1.12], [41.71, 1.56, 2.36, 4.13, 3.05, 1.23], [63.97, 2.04, 0.81, 4.75, 3.45, 1.93], [111.15, 2.52, 0.48, 5.14, 0.05, 2.47], [167.29, 3.01, 0.1, 5.18, -0.46, 2.52], [175.71, 4.24, 0.27, 5.98, 0.17, 2.51], [178.51, 4.27, 0.26, 6.04, 0.17, 2.51]], "hardest_pull_eV_per_Å": 3.76, "at_a_rise_of_Å": 0.83, "as_Ti_comes_clear": {"angle_from_the_normal_deg": 48, "kinetic_energy_of_its_sideways_motion_eV": 0.3, "kinetic_energy_of_the_slab_eV": 1.37, "largest_move_of_an_atom_of_the_slab_Å": 0.42}}, "tests_of_the_method": {"The frozen removal energy in r²SCAN on a shifted 4×4 mesh": {"eV": 8.94, "difference_eV": 0.01, "difference_%": 0.1}}, "structure": {"about": "In Å, with atoms counted from 0.", "cell": [[8.449, 0.0, 0.0], [0.0, 8.449, 0.0], [0.0, 0.0, 21.2]], "symbols": ["Ti", "Ti", "Ti", "Ti", "Ti", "Ti", "Ti", "Ti", "N", "N", "N", "N", "N", "N", "N", "N", "Ti", "Ti", "Ti", "Ti", "Ti", "Ti", "Ti", "Ti", "N", "N", "N", "N", "N", "N", "N", "N", "Ti", "Ti", "Ti", "Ti", "N", "N", "N", "N", "Ti", "Ti", "Ti", "Ti", "Ti", "Ti", "N", "Ti", "Ti", "Ti", "Ti", "N", "N", "O", "O", "O", "Ti", "Ti", "O", "O", "O", "O", "N", "O"], "positions": [[2.112, 4.224, 2.0], [4.224, 6.336, 2.0], [2.112, 0.0, 2.0], [4.224, 2.112, 2.0], [6.336, 4.224, 2.0], [0.0, 6.336, 2.0], [6.336, 0.0, 2.0], [0.0, 2.112, 2.0], [4.224, 4.224, 2.0], [6.336, 6.336, 2.0], [4.224, 0.0, 2.0], [6.336, 2.112, 2.0], [0.0, 4.224, 2.0], [2.112, 6.336, 2.0], [0.0, 0.0, 2.0], [2.112, 2.112, 2.0], [4.224, 4.224, 4.112], [6.336, 6.336, 4.112], [4.224, 0.0, 4.112], [6.336, 2.112, 4.112], [0.0, 4.224, 4.112], [2.112, 6.336, 4.112], [0.0, 0.0, 4.112], [2.112, 2.112, 4.112], [6.336, 4.224, 4.112], [0.0, 6.336, 4.112], [6.336, 0.0, 4.112], [0.0, 2.112, 4.112], [2.112, 4.224, 4.112], [4.224, 6.336, 4.112], [2.112, 0.0, 4.112], [4.224, 2.112, 4.112], [6.432, 4.245, 6.244], [0.0, 6.35, 6.171], [6.334, -0.014, 6.223], [0.0, 2.102, 6.374], [0.0, 4.239, 6.237], [2.095, 6.334, 6.252], [0.0, -0.006, 6.265], [2.134, 2.121, 6.263], [0.0, 0.125, 8.272], [2.002, 2.12, 8.264], [10.564, -0.014, 6.224], [4.224, 2.021, 6.181], [10.466, -4.204, 6.245], [4.224, -2.067, 6.271], [4.224, 0.005, 6.252], [4.224, -0.2, 8.295], [6.446, 2.12, 8.264], [4.224, -3.937, 8.329], [6.137, -2.107, 8.271], [6.315, 2.121, 6.263], [6.353, -2.115, 6.253], [6.311, -4.217, 8.455], [2.118, 8.452, 8.466], [4.224, 2.107, 8.32], [0.0, 4.13, 8.27], [2.31, 6.342, 8.271], [4.224, -2.078, 9.205], [-0.001, 6.335, 8.36], [2.137, 4.232, 8.455], [6.331, 0.003, 8.466], [8.448, 2.128, 8.628], [4.224, -4.271, 6.286]], "held_atoms": [0, 1, 2, 3, 4, 5, 6, 7, 8, 9, 10, 11, 12, 13, 14, 15, 16, 17, 18, 19, 20, 21, 22, 23, 24, 25, 26, 27, 28, 29, 30, 31], "kicked_atoms": [49, 58], "direction_of_the_kick": [0, 0, 1], "moves_of_over_0.2_Å_by_the_end_of_the_trial_at_7.328_eV": {"Ti 47": [0.0, 0.21, -0.09], "Ti 49": [0.0, 1.22, 4.41], "O 58": [0.0, 0.09, -0.41]}}, "run_times": ["r²SCAN relaxation in VASP (64 atoms): 1,088 s on 32 vCPUs (Intel Xeon).", "single point in VASP (r²SCAN), 7 runs (62 to 64 atoms): 180 to 1,661 s each on 32 vCPUs (AMD EPYC, Intel Xeon).", "single points of a free atom or molecule in VASP, in several spin states (r²SCAN), 3 runs (1 to 2 atoms): 296 to 1,972 s each on 16 vCPUs (AMD EPYC, Intel Xeon).", "a leg of a r²SCAN trajectory in VASP, 19 runs (64 atoms): 2,603 to 9,353 s each on 32 vCPUs (AMD EPYC, Intel Xeon).", "single points in VASP (r²SCAN, r²SCAN+rVV10, PBEsol, RPBE), 2 runs (62 to 64 atoms): 181 to 937 s each on 32 vCPUs (AMD EPYC, Intel Xeon).", "single points of a free atom or molecule in VASP, in several spin states (r²SCAN, r²SCAN+rVV10, PBEsol, RPBE) (2 atoms): 623 s on 16 vCPUs (Intel Xeon).", "r²SCAN single point in VASP, with Bader's charges by critic2 (64 atoms): 155 s on 32 vCPUs (AMD EPYC)."]}